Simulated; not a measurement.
{"formula": "Ru2VGe", "space_group": "P4/mmm", "property": "relaxed structure and formation energy", "method": {"name": "r²SCAN", "program": "dft", "known_error": "On magnetic metals in our tests, it missed measured formation enthalpies by 0.08 eV per atom and volumes by 2% on average. Its competing phases and elements may have used any of our builds. Put on one zero, their energies agreed within 0.13 meV per atom in nine of ten, but about one magnetic run in fifty ended in another state."}, "notes": ["A learned potential took the relaxation's first steps, and DFT finished it. No distortion of lower symmetry was looked for, except any that an order of spins or orbitals brings, so the crystal may be unstable against one.", "The hull is built from a list of measured and predicted phases of these elements, in the same method. Most of those were relaxed by a learned potential and then loosely by DFT, which in a few left the potential's cell as it was.", "In our tests the cohesive energies of 22 transition metals missed by 0.4 eV per atom on average, and a compound carries its elements' errors in proportion.", "The states at the Fermi level are averaged over about 0.1 eV.", "The formation energy is relative to hcp Ru, bcc V and diamond Ge.", "r²SCAN can give a metal moments that are too large, or that the real one lacks, and can choose the wrong order."], "values": {"formation_energy_eV_per_atom": -0.343, "energy_above_hull_meV_per_atom": 77, "cohesive_energy_eV_per_atom": 5.63, "band_gap_eV": 0.0, "states_at_fermi_level_per_eV_per_atom": 0.36, "unenhanced_sommerfeld_coefficient_mJ_per_K2_per_mol_of_atoms": 0.84, "density_g_per_cm3": 10.07, "volume_Å3_per_atom": 13.43, "magnetic_order": "antiferromagnetic", "kind_of_order_is_decided_in_this_method": true, "net_moment_μB_per_formula_unit": 0.0, "dimensions_of_bonding": 3, "is_polar": false, "nearest_neighbours_Å": {"Ru–Ge": 2.59, "Ru–V": 2.59}, "neighbours": {"Ru": "4 V at 2.59 Å, 4 Ge at 2.59 Å and 6 Ru (4 at 2.98 and 2 at 3.02 Å)", "V": "8 Ru at 2.59 Å, 4 Ge at 2.98 Å and 2 V at 3.02 Å", "Ge": "8 Ru at 2.59 Å, 4 V at 2.98 Å and 2 Ge at 3.02 Å"}, "lowest_mixture_of_other_formulas": [{"formula": "V3Ru4Ge", "space_group": "R-3m", "share_of_atoms": 0.526, "formation_energy_eV_per_atom": -0.373, "structure_is_by_analogy": true}, {"formula": "Ru2Ge3", "space_group": "Pbcn", "share_of_atoms": 0.263, "formation_energy_eV_per_atom": -0.326, "structure_is_from": "the Materials Project"}, {"formula": "V2Ru5Ge", "space_group": "Pbam", "share_of_atoms": 0.21, "formation_energy_eV_per_atom": -0.295, "structure_is_from": "Alexandria"}], "energy_above_that_mixture_meV_per_atom": 1}, "structure": {"cell": {"a": 4.217, "c": 3.021}, "sites": [["Ru", "2e", 0, 0.5, 0.5], ["V", "1a", 0, 0, 0], ["Ge", "1c", 0.5, 0.5, 0]], "relaxed_in": "r²SCAN", "before_relaxation": {"source": "a calculated one from the Open Quantum Materials Database", "space_group": "P4/mmm", "cell": {"a": 4.241, "c": 3.038}, "sites": [["Ru", "2e", 0, 0.5, 0.5], ["V", "1a", 0, 0, 0], ["Ge", "1c", 0.5, 0.5, 0]]}}, "notes_on_the_results": {"notes": ["The crystal lies 77 meV per atom above another structure of this formula, one from the Materials Project in space group Fm-3m. That structure has a formation energy of −0.420 eV per atom and 13.4 Å³ per atom, and is listed with 4 atoms in its primitive cell. On its own mesh of k-points, that structure's gap is zero in r²SCAN."]}, "run_times": {"relaxation_and_ground_state": ["The learned potential PET-OMat, first guess at the structure, which DFT may not use (4 atoms): 9 s on 4 vCPUs (AMD EPYC).", "r²SCAN single point, 11 runs: from 5 s (4 atoms, 160 k-points, spin-polarised) to 44 s (16 atoms, 147 k-points, spin-polarised, light settings) on 4 vCPUs (Intel Xeon), summing to 3.2 min.", "r²SCAN single point, 2 runs (spin-polarised): 18 s (16 atoms, 144 k-points, light settings) and 40 s (8 atoms, 1,920 k-points) on 16 vCPUs (Intel Xeon).", "r²SCAN relaxation (4 atoms, 686 k-points, spin-polarised, 4 steps): 17 s on 4 vCPUs (Intel Xeon).", "r²SCAN relaxation, 3 runs (spin-polarised, 4 steps): from 13 s (8 atoms, 350 k-points) to 27 s (4 atoms, 3,630 k-points) on 16 vCPUs (Intel Xeon), summing to 66 s.", "r²SCAN single point with band energies (8 atoms, 1,920 k-points, bands at 213 k-points, spin-polarised): 24 s on 16 vCPUs (Intel Xeon).", "Together these used 54 vCPU-minutes."]}}